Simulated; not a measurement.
{"formula": "PdPu2N2", "space_group": "I4/mmm", "property": "magnetic ground state among collinear orders", "method": {"name": "r²SCAN", "program": "dft", "known_error": "On compounds of Ce, Yb and the actinides in our tests, it told rightly whether a magnet has a net moment or is an antiferromagnet in 29 of 41, and gave moments to 30 of 43 that have no magnetic order."}, "notes": ["The moments are spins alone, and a site's is that within a sphere whose radius is about 0.4 of its atom's shortest bond.", "The values with spin–orbit coupling rest on a further run, with no atom moved and the spins started along c. All the others leave it out. A small change in an actinide's spin doesn't show that the coupling matters little.", "A partly filled 5f shell has several states in r²SCAN, and a calculation can end in one that is up to 0.1 eV per atom above the lowest, with another gap and another ranking of the magnetic orders. In our tests, r²SCAN's volumes for metals with moments on plutonium ran from 6% too small to 10% too large.", "The moments on plutonium are the spins alone, without the orbital moment, which opposes the spin and is usually as large or larger. The real moments on plutonium, and their order, may be quite different, and in many such metals they vanish. With five 5f electrons plutonium's real moment is about 1 μB at most, and with six it is zero, so a larger spin here doesn't mean a larger real moment.", "DFT can miss strong correlation in the 5f bands of plutonium, so the real states at the Fermi level may be quite different.", "r²SCAN can give a metal moments that are too large, or that the real one lacks, and can choose the wrong order."], "caution": "Some of these results are doubtful; see the notes after them.", "values": {"magnetic_order": "antiferromagnetic", "kind_of_order_is_decided_in_this_method": false, "net_moment_μB_per_formula_unit": 0.0, "site_moments_μB": {"Pu": [4.15, -4.15], "N": [0.06, -0.06]}, "with_spin_orbit": {"sizes_of_spin_moments_μB": {"Pu": 3.94}}, "without_it_on_the_same_k_points": {"sizes_of_spin_moments_μB": {"Pu": 4.15}}, "list_of_orders": [{"order": "the ground state's order (spins opposed in half of the Pu–Pu pairs at 3.53 Å, all at 3.89 Å and none at 5.00 Å)", "energy_meV_per_magnetic_atom": -0.9}, {"order": "parallel spins", "energy_meV_per_magnetic_atom": 0}, {"order": "spins opposed in half of the Pu–Pu pairs at 3.53 Å, none at 3.89 Å and none at 5.00 Å", "energy_meV_per_magnetic_atom": 1.7}, {"order": "spins opposed in half of the Pu–Pu pairs at 3.53 Å, all at 3.89 Å and all at 5.00 Å", "energy_meV_per_magnetic_atom": 1.9}]}, "structure": {"cell": {"a": 3.532, "c": 12.719}, "sites": [["Pd", "2a", 0, 0, 0], ["Pu", "4e", 0, 0, 0.3471], ["N", "4e", 0, 0, 0.1654]], "relaxed_in": "r²SCAN", "starting_structure": "a calculated one, made by putting other elements into a structure from the Materials Project or the Crystallography Open Database and relaxing it with the learned potential PET-OMat"}, "ground_state": {"method": "r²SCAN", "program": "dft", "energy_above_hull_meV_per_atom": 0}, "notes_on_the_results": {"notes": ["By their coarse meshes of k-points, the list's energies can be several meV off.", "The magnetic order is undecided, since the lowest states are too close to rank with confidence. One of them has a net moment of 10.0 μB per formula unit, and the values are for another. Spins are opposed in all of the Pu–Pu pairs at 3.51 Å and in none at 3.53 Å. The spins form alternating (001) layers, 2.5 to 3.9 Å apart. The pairs that N bridges at over 140° are Pu–N–Pu at 5.00 Å (173°), all parallel.", "This is the lowest state found from ten collinear starts. The list's distances and energies, per Pu, are from rougher runs with fewer k-points, on the structure relaxed from parallel spins. With the two compared states relaxed and with the full k-points, this state lies 2.5 meV per Pu below parallel spins. The list leaves out further states, from +6.0 up.", "The ground state's bands, in r²SCAN, touch or overlap only slightly, and that functional can close a real gap.", "Spin–orbit coupling takes the ground state's density of states at the Fermi level from 0.19 to 0.26 per eV per atom."]}}